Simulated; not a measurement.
{"material": "amorphous SiO₂/largely crystalline HfO₂ with an oxide layer of 75% Sc and 25% P", "family": "dipole layers between amorphous silica and largely crystalline hafnia", "design": {"dopant": "P", "codopant": "Sc", "share": 75}, "added_cations_1e14_per_cm2": {"P": 1.81, "Sc": 5.44}, "method": "Learned potentials made this structure. NEP89 quenched the two films, and PET-MAD relaxed them, and then, with every mass set to 25 u, melted the middle of the stack at 5000 K, held it at 3200 K for 4.5 ps, cooled it to 1400 K in 9 ps and then to 100 K, and relaxed it. r²SCAN at 500 eV (PAW, Γ point, dipole correction) then relaxed it for up to 12 steps, towards 0.12 eV/Å. Atoms tagged 0 stayed where the potentials put them, and those tagged 2 moved as one body. The undoped stacks' and crystalline oxides' values were calculated beforehand in the DFT code, with the same PAW files. A threshold shift is the vacuum step of a blank, which is the same stack with a layer of HfO₂, less this stack's. In trials with P alone, no chain of bonds joined the silica to the hafnia in 3 of 16 cells. The shift of such a cell is that of two separate faces with the oxide between them, and not of a bonded gate stack.", "check_against_measurements": "This method missed its check: for six elements, differences between mean shifts were 0.32 V off, where 0.25 was allowed and predicting no change gives 0.44. That supports a large change's direction, and not its size. The other quantities are unchecked. No measured shift was compared for P. Measured with Sc alone, in other stacks: −0.05 V for a whole film of its oxide, with fixed charge taken out (Adachi et al., ECS Transactions 11(4), 157, 2007).", "limits": "There is no silicon channel, gate metal or fixed charge, and the layer was put at the interface by hand. The potentials have no explicit long-range electrostatics. PET-MAD's energies favour large dipoles more than r²SCAN's do, so it probably exaggerates differences between layers. The slab's free faces can set its gap. The melt's height is fixed by an assumed volume for each oxide, which the added thickness mostly repeats.", "note": "This is one small glass. Its step scatters from glass to glass by 0.6 to 1.2 V, depending on the layer, so only the mean of many is a prediction. A state's shares are as the DFT code divides it among the atoms, and another division would give other shares.", "zero_of_the_shifts": "The blank only adds HfO₂ to HfO₂, which should shift nothing, yet its vacuum step lies 0.26 ± 0.05 V from that of the stack with no layer, for an unknown cause. So the zero of these shifts is unsure by about that much, and those from the blank were mostly more negative than the measured ones. This layer's mean shift is negative from the blank and positive from the stack with no layer, so the calculation doesn't show which way it moves a threshold.", "threshold_shift_of_all_cells_V": {"mean": -0.219, "standard_error": 0.077, "cells": 128, "mean_from_the_stack_with_no_layer": 0.046}, "r2SCAN": {"vacuum_step_hafnia_less_silica_eV": -2.827, "slab_gap_eV": 3.585, "highest_filled_state_shares": {"O": 0.95, "Si": 0.03, "Hf": 0.0, "Sc": 0.01, "P": 0.0}, "lowest_empty_state_shares": {"O": 0.4, "Si": 0.0, "Hf": 0.5, "Sc": 0.1, "P": 0.0}, "threshold_shift_V": 1.302, "largest_force_left_eV_per_angstrom": 0.104, "dopants": {"P": {"effective_coordination_number": 3.94, "oxygen_bond_angstrom": 1.548, "share_of_its_oxygens_on_Si": 0.0, "share_of_its_oxygens_on_Hf": 0.38}, "Sc": {"effective_coordination_number": 4.37, "oxygen_bond_angstrom": 2.057, "share_of_its_oxygens_on_Si": 0.2, "share_of_its_oxygens_on_Hf": 0.6}}, "Si_O_Si_bridges": 44, "oxygens_on_one_Si": 8, "O_O_bonds": 0}, "structure_from_the_learned_potentials": {"cell_angstrom": [10.5, 10.5, 29.0], "elements": "O Si Si O O O Si O O O O Si O Si Si O Si Si O O O Si Si O O O O O O O O O Si O O O Si Si O O O Si O O O O Si O Si O Si O O O O Si O O Si Si O O Si Si O O Si O Si O O O Hf O O Hf O O Hf O O O Hf Hf Hf O O Hf O O Hf O O Hf O O O Hf O O O O O O Hf Hf O O O O O O O O O O O Hf Hf O O O O O O Hf Hf O O Hf O O Hf Hf Hf O O O O Hf O Hf Hf Hf O O O O Sc O O O P O Sc O O O Sc Sc O Sc O Sc P O", "tags": "1101111001111010111110111011011110010100000000110000011001111100100100001221221122211221221112221111111221112112122212211121221222112222211112211111111111111111111111", "positions_angstrom": [[1.549, 2.418, 9.138], [1.835, 7.975, 9.221], [0.545, 3.571, 8.729], [10.212, 0.953, 10.261], [10.412, 4.286, 9.999], [6.022, 3.04, 12.133], [3.583, 9.83, 10.603], [4.433, 6.752, 5.142], [5.133, 9.379, 5.638], [8.375, 9.485, 10.295], [4.842, 5.515, 9.38], [9.428, 5.314, 10.748], [1.063, 8.24, 16.518], [8.955, 9.348, 6.779], [5.754, 7.046, 12.612], [5.259, 4.156, 5.198], [0.175, 7.738, 11.715], [8.012, 9.152, 11.836], [1.516, 7.907, 12.573], [4.865, 2.087, 9.858], [8.43, 4.543, 11.774], [8.358, 6.497, 8.032], [3.019, 8.334, 12.903], [6.051, 5.587, 12.044], [8.021, 2.072, 16.39], [4.256, 7.725, 7.58], [8.818, 6.338, 9.603], [0.555, 8.155, 10.188], [6.817, 6.023, 7.956], [5.131, 10.179, 10.295], [9.442, 8.546, 12.378], [5.373, 4.476, 15.158], [5.77, 0.862, 9.299], [9.848, 2.943, 7.755], [9.446, 10.3, 7.993], [3.399, 9.777, 12.243], [4.066, 5.213, 5.576], [1.348, 1.389, 10.366], [5.896, 3.523, 7.608], [5.955, 1.586, 5.683], [10.474, 4.151, 5.465], [6.244, 3.152, 6.062], [1.408, 8.662, 7.816], [2.59, 8.597, 5.575], [10.284, 9.016, 5.853], [8.441, 7.936, 7.352], [6.841, 4.263, 11.531], [7.573, 10.455, 12.68], [6.064, 0.06, 6.296], [7.864, 3.404, 5.876], [1.165, 8.214, 6.283], [2.559, 4.74, 5.128], [1.379, 4.453, 7.632], [7.428, 1.083, 9.347], [2.33, 0.148, 9.977], [1.242, 4.994, 6.08], [0.971, 6.608, 6.111], [2.346, 6.455, 8.945], [2.327, 7.482, 15.766], [8.898, 0.283, 9.467], [6.798, 8.07, 11.905], [6.94, 4.141, 9.899], [9.262, 3.897, 6.54], [3.867, 6.323, 8.369], [3.22, 8.399, 9.979], [5.434, 0.229, 7.796], [4.122, 8.143, 5.981], [2.102, 2.068, 11.627], [6.134, 4.733, 8.67], [9.126, 5.378, 7.182], [7.634, 10.082, 6.139], [3.843, 5.244, 7.175], [5.69, 10.186, 19.655], [5.668, 7.63, 22.055], [5.667, 10.353, 21.861], [0.434, 2.342, 18.495], [9.168, 7.629, 22.053], [7.42, 5.143, 23.816], [9.177, 4.8, 19.804], [5.666, 1.097, 18.22], [9.17, 10.353, 21.862], [0.417, 2.702, 23.866], [9.168, 3.85, 23.443], [7.436, 2.27, 18.42], [5.659, 8.243, 15.833], [3.917, 5.144, 23.816], [9.166, 2.379, 22.053], [4.058, 7.387, 18.631], [3.917, 7.952, 23.868], [7.418, 2.702, 23.872], [9.251, 10.057, 19.715], [5.732, 8.713, 18.09], [5.886, 7.178, 14.217], [9.169, 9.099, 23.445], [0.418, 7.952, 23.868], [0.419, 10.394, 23.819], [9.12, 6.125, 18.287], [2.155, 4.922, 19.719], [7.403, 6.204, 20.204], [2.156, 1.088, 18.168], [6.127, 3.705, 17.858], [3.918, 3.742, 19.548], [0.416, 1.037, 20.212], [0.417, 5.144, 23.816], [2.169, 3.849, 23.443], [7.408, 0.752, 14.453], [3.968, 6.174, 20.261], [9.597, 0.715, 18.06], [7.418, 10.392, 23.818], [7.535, 0.957, 20.053], [7.455, 8.99, 19.93], [9.17, 5.103, 21.859], [0.519, 3.69, 20.02], [2.169, 10.352, 21.861], [5.669, 5.104, 21.86], [5.669, 2.379, 22.056], [3.774, 9.051, 19.675], [5.669, 3.85, 23.443], [7.418, 6.515, 22.343], [6.109, 9.979, 15.305], [8.889, 10.147, 15.213], [0.387, 6.205, 20.206], [2.169, 2.378, 22.054], [9.185, 3.343, 18.35], [3.918, 2.703, 23.869], [3.918, 1.263, 22.344], [5.717, 4.749, 19.756], [7.419, 7.951, 23.87], [2.167, 5.103, 21.86], [2.168, 9.099, 23.444], [1.842, 3.774, 17.852], [3.952, 1.018, 20.184], [0.417, 6.514, 22.342], [5.669, 9.1, 23.445], [0.417, 1.264, 22.343], [2.168, 7.63, 22.052], [3.918, 10.393, 23.82], [8.523, 4.418, 15.693], [3.756, 7.652, 16.629], [2.198, 10.366, 19.795], [0.65, 9.04, 19.542], [7.417, 1.264, 22.345], [3.918, 6.515, 22.342], [7.486, 7.464, 18.539], [9.135, 8.673, 18.048], [2.015, 5.908, 15.521], [2.216, 6.494, 18.41], [5.677, 6.148, 18.278], [6.758, 5.091, 16.381], [8.815, 2.38, 14.159], [4.16, 7.324, 12.369], [7.184, 7.112, 16.506], [4.669, 3.132, 14.867], [0.019, 2.863, 16.024], [4.102, 2.579, 11.642], [3.668, 3.255, 13.717], [10.338, 6.174, 11.751], [2.95, 8.384, 14.529], [10.024, 9.764, 16.58], [3.946, 2.25, 18.205], [7.386, 3.634, 20.049], [0.318, 7.331, 18.456], [3.704, 2.902, 16.141], [1.9, 3.986, 15.871], [9.007, 2.973, 15.54], [5.668, 2.007, 14.74]]}, "structure_after_r2SCAN": {"cell_angstrom": [10.5, 10.5, 29.0], "elements": "O Si Si O O O Si O O O O Si O Si Si O Si Si O O O Si Si O O O O O O O O O Si O O O Si Si O O O Si O O O O Si O Si O Si O O O O Si O O Si Si O O Si Si O O Si O Si O O O Hf O O Hf O O Hf O O O Hf Hf Hf O O Hf O O Hf O O Hf O O O Hf O O O O O O Hf Hf O O O O O O O O O O O Hf Hf O O O O O O Hf Hf O O Hf O O Hf Hf Hf O O O O Hf O Hf Hf Hf O O O O Sc O O O P O Sc O O O Sc Sc O Sc O Sc P O", "tags": "1101111001111010111110111011011110010100000000110000011001111100100100001221221122211221221112221111111221112112122212211121221222112222211112211111111111111111111111", "positions_angstrom": [[1.599, 2.453, 9.133], [1.909, 8.007, 9.211], [0.545, 3.571, 8.729], [10.297, 1.003, 10.255], [10.447, 4.269, 10.012], [6.086, 3.113, 12.136], [3.64, 9.845, 10.609], [4.433, 6.752, 5.142], [5.133, 9.379, 5.638], [8.588, 9.493, 10.345], [4.842, 5.503, 9.384], [9.506, 5.341, 10.737], [1.9, 8.057, 16.691], [8.955, 9.348, 6.779], [6.046, 7.104, 12.643], [5.259, 4.156, 5.198], [0.428, 7.684, 11.78], [8.333, 9.151, 11.89], [1.788, 7.738, 12.648], [4.952, 2.113, 9.816], [8.527, 4.546, 11.764], [8.358, 6.497, 8.032], [3.26, 8.314, 12.94], [6.225, 5.651, 12.032], [8.925, 1.926, 16.472], [4.256, 7.725, 7.58], [8.868, 6.354, 9.602], [0.72, 8.207, 10.278], [6.817, 6.023, 7.956], [5.189, 10.234, 10.344], [9.73, 8.523, 12.458], [6.168, 4.328, 15.205], [5.835, 0.847, 9.284], [9.848, 2.943, 7.755], [9.446, 10.3, 7.993], [3.446, 9.775, 12.247], [4.066, 5.213, 5.576], [1.436, 1.435, 10.368], [5.896, 3.523, 7.608], [5.955, 1.586, 5.683], [10.474, 4.151, 5.465], [6.244, 3.152, 6.062], [1.408, 8.662, 7.816], [2.59, 8.597, 5.575], [10.284, 9.016, 5.853], [8.441, 7.936, 7.352], [6.941, 4.302, 11.508], [8.007, 10.451, 12.788], [6.064, 0.06, 6.296], [7.864, 3.404, 5.876], [1.165, 8.214, 6.283], [2.559, 4.74, 5.128], [1.379, 4.453, 7.632], [7.483, 1.038, 9.377], [2.404, 0.181, 9.985], [1.242, 4.994, 6.08], [0.971, 6.608, 6.111], [2.362, 6.467, 8.969], [3.131, 7.365, 15.839], [8.99, 0.3, 9.477], [7.092, 8.115, 11.946], [6.984, 4.158, 9.883], [9.262, 3.897, 6.54], [3.867, 6.323, 8.369], [3.318, 8.428, 9.938], [5.434, 0.229, 7.796], [4.122, 8.143, 5.981], [2.247, 2.114, 11.609], [6.134, 4.733, 8.67], [9.126, 5.378, 7.182], [7.634, 10.082, 6.139], [3.843, 5.244, 7.175], [6.647, 9.945, 19.724], [6.66, 7.396, 22.109], [6.659, 10.119, 21.916], [1.412, 2.157, 18.556], [10.16, 7.395, 22.108], [8.412, 4.91, 23.87], [10.143, 4.598, 19.854], [6.662, 0.861, 18.318], [10.162, 10.119, 21.916], [1.409, 2.469, 23.92], [10.16, 3.617, 23.497], [8.398, 2.08, 18.512], [6.549, 8.139, 15.921], [4.909, 4.91, 23.871], [10.158, 2.145, 22.108], [4.983, 7.179, 18.64], [4.909, 7.718, 23.922], [8.41, 2.468, 23.926], [10.209, 9.861, 19.757], [6.662, 8.489, 18.166], [6.289, 7.213, 14.243], [10.161, 8.866, 23.499], [1.411, 7.718, 23.922], [1.411, 10.16, 23.873], [10.062, 5.936, 18.346], [3.104, 4.706, 19.741], [8.34, 6.008, 20.239], [3.133, 0.9, 18.259], [7.05, 3.483, 17.946], [4.866, 3.534, 19.634], [1.382, 0.828, 20.272], [1.409, 4.91, 23.871], [3.161, 3.616, 23.497], [8.213, 0.675, 14.565], [4.962, 5.986, 20.298], [10.565, 0.52, 18.096], [8.41, 10.159, 23.873], [8.531, 0.748, 20.133], [8.411, 8.769, 19.979], [10.162, 4.87, 21.913], [1.489, 3.472, 20.108], [3.161, 10.118, 21.916], [6.661, 4.87, 21.914], [6.661, 2.145, 22.11], [4.706, 8.825, 19.71], [6.661, 3.616, 23.497], [8.41, 6.281, 22.397], [7.04, 9.914, 15.586], [9.759, 10.054, 15.212], [1.352, 5.986, 20.259], [3.161, 2.144, 22.108], [10.152, 3.138, 18.438], [4.91, 2.469, 23.923], [4.91, 1.03, 22.399], [6.663, 4.559, 19.8], [8.411, 7.718, 23.924], [3.159, 4.87, 21.914], [3.16, 8.866, 23.498], [2.726, 3.626, 17.904], [4.93, 0.78, 20.257], [1.409, 6.28, 22.396], [6.661, 8.866, 23.499], [1.409, 1.03, 22.398], [3.16, 7.396, 22.106], [4.91, 10.16, 23.874], [9.372, 4.277, 15.807], [4.59, 7.631, 16.638], [3.147, 10.149, 19.852], [1.584, 8.831, 19.64], [8.409, 1.03, 22.399], [4.91, 6.281, 22.396], [8.433, 7.263, 18.557], [10.051, 8.493, 18.092], [2.902, 5.778, 15.614], [3.164, 6.303, 18.46], [6.601, 5.926, 18.268], [7.572, 4.91, 16.447], [9.617, 2.29, 14.216], [4.476, 7.424, 12.385], [8.055, 6.935, 16.491], [5.417, 2.99, 14.999], [0.896, 2.742, 16.028], [4.254, 2.571, 11.56], [4.147, 3.172, 14.125], [10.48, 6.152, 11.728], [3.345, 8.346, 14.561], [10.879, 9.594, 16.578], [4.947, 2.015, 18.318], [8.34, 3.438, 20.118], [1.252, 7.151, 18.513], [4.663, 2.729, 16.384], [2.83, 3.824, 15.849], [9.883, 2.85, 15.6], [6.394, 1.89, 14.68]]}, "run_times": ["melt and quench of 2 cells with the learned potential PET-MAD, 64 runs (166 atoms): 2,189 to 5,757 s each on 4 vCPUs (AMD EPYC, Intel Xeon).", "r²SCAN relaxation, 128 runs (166 atoms): 149 to 872 s each on 16 vCPUs (AMD EPYC, Intel Xeon).", "HSE06 single point, 4 runs (166 atoms): 520 to 951 s each on 16 vCPUs (AMD EPYC, Intel Xeon)."]}